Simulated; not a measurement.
{"material": "amorphous SiO₂/largely crystalline HfO₂ with an oxide layer of 75% Ti and 25% Y", "family": "dipole layers between amorphous silica and largely crystalline hafnia", "design": {"dopant": "Ti", "codopant": "Y", "share": 25}, "added_cations_1e14_per_cm2": {"Ti": 5.44, "Y": 1.81}, "method": "Learned potentials made this structure. NEP89 quenched the two films, and PET-MAD relaxed them, and then, with every mass set to 25 u, melted the middle of the stack at 5000 K, held it at 3200 K for 4.5 ps, cooled it to 1400 K in 9 ps and then to 100 K, and relaxed it. r²SCAN at 500 eV (PAW, Γ point, dipole correction) then relaxed it for up to 12 steps, towards 0.12 eV/Å. Atoms tagged 0 stayed where the potentials put them, and those tagged 2 moved as one body. The undoped stacks' and crystalline oxides' values were calculated beforehand in the DFT code, with the same PAW files. A threshold shift is the vacuum step of a blank, which is the same stack with a layer of HfO₂, less this stack's.", "check_against_measurements": "This method missed its check: for six elements, differences between mean shifts were 0.32 V off, where 0.25 was allowed and predicting no change gives 0.44. That supports a large change's direction, and not its size. The other quantities are unchecked. Measured with Ti alone, in other stacks: about +0.25 V for 1 nm of its oxide (Maeng et al., Applied Physics Letters 96, 082905, 2010). Measured with Y alone, in other stacks: −0.14 V for 0.1 nm of its oxide, and −0.22 V for 0.7 nm (Zheng et al., IEEE Transactions on Electron Devices, 2022).", "limits": "There is no silicon channel, gate metal or fixed charge, and the layer was put at the interface by hand. The potentials have no explicit long-range electrostatics. PET-MAD's energies favour large dipoles more than r²SCAN's do, so it probably exaggerates differences between layers. The slab's free faces can set its gap. The melt's height is fixed by an assumed volume for each oxide, which the added thickness mostly repeats.", "note": "This is one small glass. Its step scatters from glass to glass by 0.6 to 1.2 V, depending on the layer, so only the mean of many is a prediction. A state's shares are as the DFT code divides it among the atoms, and another division would give other shares.", "zero_of_the_shifts": "The blank only adds HfO₂ to HfO₂, which should shift nothing, yet its vacuum step lies 0.26 ± 0.05 V from that of the stack with no layer, for an unknown cause. So the zero of these shifts is unsure by about that much, and those from the blank were mostly more negative than the measured ones. This layer's mean shift is negative from the blank and positive from the stack with no layer, so the calculation doesn't show which way it moves a threshold.", "threshold_shift_of_all_cells_V": {"mean": -0.105, "standard_error": 0.063, "cells": 127, "mean_from_the_stack_with_no_layer": 0.158}, "r2SCAN": {"vacuum_step_hafnia_less_silica_eV": -1.044, "slab_gap_eV": 3.235, "highest_filled_state_shares": {"O": 0.95, "Si": 0.0, "Hf": 0.02, "Ti": 0.02, "Y": 0.01}, "lowest_empty_state_shares": {"O": 0.19, "Si": 0.01, "Hf": 0.02, "Ti": 0.78, "Y": 0.01}, "threshold_shift_V": 0.068, "largest_force_left_eV_per_angstrom": 0.072, "dopants": {"Ti": {"effective_coordination_number": 4.49, "oxygen_bond_angstrom": 1.888, "share_of_its_oxygens_on_Si": 0.33, "share_of_its_oxygens_on_Hf": 0.54}, "Y": {"effective_coordination_number": 6.04, "oxygen_bond_angstrom": 2.31, "share_of_its_oxygens_on_Si": 0.33, "share_of_its_oxygens_on_Hf": 0.5}}, "Si_O_Si_bridges": 43, "oxygens_on_one_Si": 10, "O_O_bonds": 0}, "structure_from_the_learned_potentials": {"cell_angstrom": [10.5, 10.5, 29.0], "elements": "O O O O O O Si O Si Si Si O O O O O Si Si Si O O O O O O Si Si Si O O O Si O O O O Si O O O O Si O O O O Si Si O O Si Si O O Si O O O O O Si Si Si Si O O O Si O O O Si O O Hf O O Hf O Hf O O O Hf O Hf O O O O Hf O Hf Hf Hf Hf O O O O O O Hf O O O Hf O Hf O O O O Hf O O Hf Hf O O O Hf O O Hf O Hf O O O Hf Hf O O O Hf Hf O O O O Hf O O O O O Ti Y O O O O O Ti Y Ti Ti Ti O O O O O Ti O O", "tags": "10111001101101000101001001100010000101111001000010001111001111100101010121112212222122111221211121121122211112112222121221122112211122122111222111111111111111111111111", "positions_angstrom": [[8.055, 2.763, 9.73], [5.072, 6.774, 6.423], [5.274, 6.403, 10.125], [8.361, 4.548, 11.753], [7.341, 8.041, 15.619], [7.881, 7.636, 6.086], [1.552, 8.604, 6.428], [7.201, 8.153, 10.744], [3.765, 6.117, 9.661], [4.148, 9.952, 6.261], [8.895, 10.413, 13.406], [3.089, 7.611, 9.855], [2.979, 3.093, 6.33], [4.562, 1.504, 12.783], [3.766, 5.393, 8.153], [9.77, 1.144, 8.518], [4.413, 2.364, 6.562], [6.922, 9.738, 11.063], [8.202, 1.289, 8.921], [2.992, 4.98, 10.51], [1.189, 4.68, 7.912], [5.832, 3.13, 6.254], [2.63, 0.019, 12.436], [2.469, 7.542, 7.293], [9.342, 5.638, 5.365], [2.447, 4.225, 11.812], [4.084, 0.346, 11.765], [9.357, 4.074, 5.811], [6.7, 7.83, 8.277], [0.802, 9.751, 7.292], [0.742, 6.807, 9.818], [0.252, 5.694, 8.773], [4.373, 0.968, 5.713], [9.897, 6.681, 7.772], [2.63, 5.498, 5.83], [7.59, 5.625, 9.562], [3.447, 0.871, 8.715], [10.168, 0.729, 12.799], [0.987, 9.566, 9.787], [6.382, 3.195, 12.647], [1.299, 3.054, 18.145], [7.42, 2.819, 6.534], [1.883, 1.278, 8.532], [3.769, 4.068, 12.783], [0.444, 3.66, 5.723], [4.423, 2.023, 8.15], [1.805, 4.212, 6.455], [0.62, 0.262, 8.531], [7.716, 10.388, 12.298], [3.784, 10.035, 7.853], [9.432, 7.019, 6.232], [6.34, 7.835, 6.7], [5.34, 9.835, 11.498], [9.941, 4.623, 9.671], [6.721, 6.993, 9.685], [1.398, 5.257, 12.561], [8.34, 2.939, 5.125], [7.462, 1.465, 7.467], [6.399, 8.354, 20.151], [3.754, 0.826, 10.271], [4.926, 2.963, 13.293], [8.427, 4.328, 10.131], [1.766, 6.829, 13.136], [3.541, 6.37, 6.878], [8.438, 3.956, 7.209], [7.457, 0.113, 9.751], [2.795, 9.296, 5.556], [7.546, 4.215, 13.116], [5.598, 9.187, 6.136], [1.59, 7.93, 11.956], [0.24, 7.899, 5.689], [1.58, 8.095, 10.315], [7.86, 3.09, 21.856], [6.734, 5.417, 13.892], [2.378, 6.53, 19.746], [3.19, 6.56, 13.83], [7.86, 10.091, 21.857], [4.022, 1.336, 22.354], [3.801, 1.318, 20.082], [1.356, 6.585, 23.449], [7.904, 1.338, 23.814], [10.388, 6.587, 22.055], [10.388, 3.087, 22.057], [10.385, 1.308, 18.595], [2.651, 4.836, 23.825], [1.357, 3.085, 23.449], [3.809, 4.868, 20.158], [4.912, 5.784, 16.045], [3.884, 9.867, 18.298], [7.904, 4.837, 23.812], [6.611, 3.084, 23.443], [3.791, 8.338, 20.271], [9.274, 4.836, 22.341], [7.65, 3.061, 19.825], [5.108, 5.12, 18.1], [7.516, 10.123, 19.757], [0.21, 1.335, 23.87], [1.284, 4.781, 19.906], [6.291, 9.613, 18.024], [5.464, 1.334, 23.875], [8.651, 3.541, 14.108], [3.842, 6.74, 18.334], [1.357, 10.084, 23.45], [0.21, 4.836, 23.871], [2.61, 6.589, 21.868], [7.03, 4.585, 16.724], [10.327, 4.852, 18.426], [9.003, 4.811, 20.196], [4.889, 1.184, 17.92], [10.386, 10.085, 22.058], [3.072, 1.487, 16.756], [1.314, 1.383, 20.024], [5.135, 10.085, 22.062], [6.611, 6.584, 23.443], [2.651, 1.339, 23.826], [5.464, 8.334, 23.874], [2.405, 10.082, 19.743], [9.274, 1.336, 22.342], [1.286, 8.271, 20.006], [2.609, 3.09, 21.866], [7.861, 6.589, 21.856], [7.634, 6.581, 19.7], [10.181, 4.214, 16.49], [2.652, 8.338, 23.823], [4.023, 8.335, 22.352], [8.974, 8.413, 20.078], [10.351, 8.239, 18.496], [5.464, 4.835, 23.874], [7.903, 8.337, 23.811], [9.027, 6.525, 18.284], [2.672, 3.092, 19.715], [7.656, 9.872, 16.485], [0.21, 8.334, 23.871], [5.135, 3.085, 22.062], [6.521, 4.734, 19.558], [6.611, 10.084, 23.444], [9.274, 8.335, 22.341], [4.826, 3.367, 14.832], [8.964, 1.278, 20.257], [6.291, 6.879, 18.158], [5.135, 6.584, 22.06], [4.022, 4.835, 22.353], [2.609, 10.091, 21.867], [4.347, 3.199, 18.235], [0.604, 6.948, 14.28], [1.0, 6.574, 18.126], [6.525, 1.218, 16.639], [1.368, 1.367, 12.818], [8.361, 2.683, 16.137], [8.357, 0.474, 14.853], [1.732, 2.793, 11.644], [6.457, 1.431, 19.444], [0.883, 10.037, 18.335], [8.955, 2.963, 18.326], [3.783, 5.008, 14.838], [0.082, 4.704, 14.529], [1.667, 2.451, 16.307], [6.957, 6.041, 15.639], [9.433, 7.757, 15.005], [0.02, 1.547, 16.552], [1.4, 2.275, 14.332], [9.292, 8.856, 13.588], [2.297, 4.362, 15.587], [8.838, 6.044, 15.156], [5.032, 8.289, 18.815], [8.75, 10.369, 18.144], [9.71, 8.697, 16.499]]}, "structure_after_r2SCAN": {"cell_angstrom": [10.5, 10.5, 29.0], "elements": "O O O O O O Si O Si Si Si O O O O O Si Si Si O O O O O O Si Si Si O O O Si O O O O Si O O O O Si O O O O Si Si O O Si Si O O Si O O O O O Si Si Si Si O O O Si O O O Si O O Hf O O Hf O Hf O O O Hf O Hf O O O O Hf O Hf Hf Hf Hf O O O O O O Hf O O O Hf O Hf O O O O Hf O O Hf Hf O O O Hf O O Hf O Hf O O O Hf Hf O O O Hf Hf O O O O Hf O O O O O Ti Y O O O O O Ti Y Ti Ti Ti O O O O O Ti O O", "tags": "10111001101101000101001001100010000101111001000010001111001111100101010121112212222122111221211121121122211112112222121221122112211122122111222111111111111111111111111", "positions_angstrom": [[8.053, 2.748, 9.72], [5.072, 6.774, 6.423], [5.324, 6.408, 10.118], [8.456, 4.564, 11.698], [7.649, 7.915, 15.491], [7.881, 7.636, 6.086], [1.552, 8.604, 6.428], [7.334, 8.082, 10.707], [3.821, 6.12, 9.646], [4.148, 9.952, 6.261], [9.104, 10.292, 13.275], [3.13, 7.601, 9.807], [2.979, 3.093, 6.33], [4.745, 1.366, 12.725], [3.766, 5.393, 8.153], [9.77, 1.144, 8.518], [4.413, 2.364, 6.562], [7.02, 9.655, 11.027], [8.202, 1.289, 8.921], [3.1, 4.947, 10.47], [1.189, 4.68, 7.912], [5.832, 3.13, 6.254], [2.755, -0.077, 12.414], [2.469, 7.542, 7.293], [9.342, 5.638, 5.365], [2.621, 4.12, 11.741], [4.196, 0.241, 11.718], [9.357, 4.074, 5.811], [6.7, 7.83, 8.277], [0.802, 9.751, 7.292], [0.767, 6.795, 9.814], [0.252, 5.694, 8.773], [4.373, 0.968, 5.713], [9.897, 6.681, 7.772], [2.63, 5.498, 5.83], [7.599, 5.575, 9.49], [3.447, 0.871, 8.715], [10.303, 0.666, 12.605], [1.026, 9.548, 9.786], [6.569, 3.078, 12.54], [1.677, 2.905, 17.98], [7.42, 2.819, 6.534], [1.883, 1.278, 8.532], [3.963, 3.922, 12.663], [0.444, 3.66, 5.723], [4.423, 2.023, 8.15], [1.805, 4.212, 6.455], [0.62, 0.262, 8.531], [7.836, 10.256, 12.269], [3.784, 10.035, 7.853], [9.432, 7.019, 6.232], [6.34, 7.835, 6.7], [5.432, 9.722, 11.419], [9.961, 4.592, 9.634], [6.772, 6.959, 9.66], [1.598, 5.152, 12.515], [8.34, 2.939, 5.125], [7.462, 1.465, 7.467], [6.839, 8.136, 19.997], [3.813, 0.771, 10.252], [5.119, 2.834, 13.188], [8.453, 4.309, 10.093], [1.996, 6.721, 13.082], [3.541, 6.37, 6.878], [8.438, 3.956, 7.209], [7.505, 0.08, 9.735], [2.795, 9.296, 5.556], [7.705, 4.115, 13.055], [5.598, 9.187, 6.136], [1.729, 7.843, 11.938], [0.24, 7.899, 5.689], [1.63, 8.071, 10.307], [8.334, 2.884, 21.686], [6.897, 5.3, 13.841], [2.808, 6.329, 19.593], [3.45, 6.455, 13.707], [8.334, 9.886, 21.687], [4.495, 1.131, 22.183], [4.248, 1.108, 19.898], [1.83, 6.38, 23.278], [8.378, 1.133, 23.643], [10.862, 6.382, 21.884], [10.861, 2.882, 21.886], [10.798, 1.106, 18.416], [3.125, 4.63, 23.654], [1.83, 2.88, 23.279], [4.262, 4.67, 19.979], [5.206, 5.638, 15.961], [4.282, 9.654, 18.124], [8.377, 4.632, 23.641], [7.085, 2.879, 23.273], [4.226, 8.154, 20.112], [9.748, 4.631, 22.171], [8.072, 2.854, 19.678], [5.508, 4.908, 17.998], [7.958, 9.932, 19.607], [0.684, 1.13, 23.699], [1.729, 4.572, 19.768], [6.709, 9.43, 17.911], [5.938, 1.129, 23.704], [8.842, 3.416, 13.988], [4.27, 6.559, 18.206], [1.831, 9.879, 23.279], [0.683, 4.632, 23.7], [3.084, 6.384, 21.697], [7.336, 4.407, 16.614], [10.747, 4.64, 18.286], [9.454, 4.608, 20.03], [5.264, 0.988, 17.817], [10.86, 9.88, 21.888], [3.412, 1.331, 16.619], [1.763, 1.193, 19.826], [5.608, 9.88, 21.891], [7.084, 6.379, 23.272], [3.125, 1.134, 23.656], [5.937, 8.129, 23.704], [2.822, 9.872, 19.574], [9.748, 1.131, 22.171], [1.714, 8.063, 19.841], [3.083, 2.885, 21.696], [8.335, 6.384, 21.686], [8.07, 6.379, 19.533], [10.49, 4.036, 16.351], [3.125, 8.133, 23.653], [4.497, 8.13, 22.182], [9.416, 8.226, 19.885], [10.785, 8.014, 18.32], [5.937, 4.63, 23.704], [8.377, 8.132, 23.641], [9.448, 6.318, 18.113], [3.084, 2.894, 19.543], [8.01, 9.722, 16.362], [0.683, 8.129, 23.701], [5.608, 2.88, 21.891], [6.965, 4.538, 19.412], [7.085, 9.879, 23.273], [9.748, 8.13, 22.171], [5.049, 3.247, 14.724], [9.413, 1.076, 20.097], [6.718, 6.676, 17.981], [5.609, 6.379, 21.89], [4.495, 4.63, 22.183], [3.083, 9.886, 21.697], [4.747, 2.997, 18.087], [0.862, 6.807, 14.247], [1.432, 6.355, 17.971], [6.873, 1.065, 16.539], [1.507, 1.298, 12.676], [8.659, 2.522, 16.021], [8.656, 0.36, 14.74], [1.884, 2.711, 11.5], [6.885, 1.234, 19.315], [1.282, 9.825, 18.177], [9.352, 2.756, 18.173], [4.065, 4.915, 14.742], [0.303, 4.547, 14.399], [2.022, 2.305, 16.145], [7.233, 5.912, 15.578], [9.68, 7.612, 14.858], [0.42, 1.363, 16.392], [1.582, 2.231, 14.169], [9.566, 8.75, 13.447], [2.593, 4.249, 15.476], [9.079, 5.891, 14.996], [5.462, 8.087, 18.667], [9.14, 10.246, 17.967], [10.027, 8.513, 16.362]]}, "run_times": ["melt and quench of 2 cells with the learned potential PET-MAD, 64 runs (167 atoms): 3,027 to 7,310 s each on 4 vCPUs (AMD EPYC, Intel Xeon).", "r²SCAN relaxation, 128 runs (167 atoms): 113 to 884 s each on 16 vCPUs (AMD EPYC, Intel Xeon).", "HSE06 single point, 4 runs (167 atoms): 478 to 940 s each on 16 vCPUs (AMD EPYC, Intel Xeon)."]}